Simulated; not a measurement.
{"formula": "Ca2PdAu6", "space_group": "P-3m1", "property": "orbital make-up of the electronic states", "method": {"name": "r²SCAN, with Löwdin's projections of the states", "program": "our DFT code", "known_error": "In our tests on 61 crystals, our DFT code and VASP agreed within 0.05 eV on a centre and 1 point on a share nine times in ten, but another choice of orbitals often changes a share by 10 to 60% of itself, and typically moves a centre by 0.1 eV, or by 0.3 for an early metal's d and 0.7 for a metal's p."}, "notes": ["Our DFT code projects the states on free atoms' orbitals, made orthogonal by Löwdin's method, and our own script averages over energy, so counts and shares are approximate.", "A shell's centre is the mean energy of the middle 80% of its filled states, over all its element's atoms, and its marks are the means around their 10% and 90% points. Its count includes its share of the bonds, so a formally empty shell has one too.", "Energies are from the Fermi level, and states are counted down to −12 eV. A shell may have gaps between its marks, so its centre is a mean and needn't be a level. Weight in a distant band can pull a mark far out, and the centre too.", "Densities of states are of both spins, and are converged to about 5%, except beside narrow peaks and in dips. Those at the Fermi level are averaged over about 0.1 eV, so beside a steep edge they take in its tail.", "The empty d shell of Ca is projected on for the shares, and not for the counts.", "The d shell of Ca is wide enough to take in part of the neighbours' states, so its weight at the Fermi level can be too high.", "These states are calculated without spin–orbit coupling, which would split Au 5d."], "caution": "Some of these results are doubtful; see the notes after them.", "values": {"filled_shells": {"Pd 4d": {"electrons_per_atom": 9.5, "centre_eV": -2.66, "lower_mark_eV": -5.2, "upper_mark_eV": -1.5}, "Au 5d": {"electrons_per_atom": 9.8, "centre_eV": -4.63, "lower_mark_eV": -6.2, "upper_mark_eV": -2.8}}, "states_at_the_fermi_level_per_eV_per_atom": 0.27, "mean_states_per_eV_per_atom_in_ranges_from_the_fermi_level": {"−1.5 to 0 eV": 0.28, "−0.3 to 0 eV": 0.32, "0 to 0.3 eV": 0.27, "0 to 1.5 eV": 0.38}, "shares_at_the_fermi_level_percent": {"Ca 3d": 17, "Au 5d": 15, "Pd 4d": 9, "the rest": 60}, "states_at_the_fermi_level_per_eV_per_atom_of_its_element": {"Ca 3d": 0.21, "Pd 4d": 0.22, "Au 5d": 0.059}}, "structure": {"cell": {"a": 5.639, "c": 6.638}, "sites": [["Ca", "2d", "1/3", "2/3", 0.1229], ["Pd", "1a", 0, 0, 0], ["Au", "6i", 0.1712, 0.8288, 0.6782]], "relaxed_in": "r²SCAN", "starting_structure": "a calculated one from the Alexandria database"}, "ground_state": {"method": "r²SCAN", "program": "our DFT code", "energy_above_hull_meV_per_atom": 29, "magnetic_order": "none"}, "notes_on_the_results": {"notes": ["Within 1.5 eV of the Fermi level the density of states, per eV and atom and averaged over about 0.1 eV, is highest (0.93) at the lower end of that range. Within 1.5 eV of the Fermi level it is lowest (0.18) at −0.75 eV.", "The rest of the states lies in shells that aren't named, such as most elements' outer s, or in no orbital, as between the atoms. At the Fermi level it is so large that the named shells are a poor description. Most metals' empty p shells aren't projected on, so their neighbours' counts and shares take in part of that weight."]}, "run_times": {"this_property": ["Our DFT code, r²SCAN single point with density of states, 2 runs (9 atoms, 294 k-points, 1,960-point k-mesh for the density of states): 16 s each on 16 vCPUs (AMD EPYC).", "Of these, the runs added for the analysis of the shells (methods run: r²SCAN) used 4.3 vCPU-minutes.", "Of these, the runs added for the analysis of the Fermi level (methods run: r²SCAN) used 4.3 vCPU-minutes.", "A calculation may also rest on runs that weren't added for it."]}}